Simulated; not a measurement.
{"formula": "BaCu2O3", "space_group": "Cmmm", "property": "Raman spectrum", "method": {"name": "harmonic modes at Γ, from force constants by displacements in r²SCAN", "program": "The DFT code, with our own scripts for the modes and their symmetries", "known_error": "In our tests on 11 magnets with a gap, ten of them with a U, half of 62 measured Raman lines were met within 1.2%, and nine in ten within 3.8%."}, "notes": ["Only a few kinds of bond are examined in naming a mode's motion, so it may also stretch others.", "The magnetic order has less symmetry than the atoms, and the modes are averaged over its domains, so any splitting that it causes is left out.", "Scattering by magnons is left out.", "The remaining notes are on the crystal's structure and ground state.", "r²SCAN can choose the wrong magnetic order, or give one to a crystal that really has none."], "caution": "The crystal's structure or ground state is in some doubt; see the notes after the results.", "values": {"lines_allowed_by_symmetry": 6, "strongest_line_cm-1": null, "strongest_line_percent_of_area": null, "strongest_line_efficiency_1e-9_per_cm_per_sr": null, "total_efficiency_1e-9_per_cm_per_sr": null, "lines": [{"frequency_cm-1": 141, "symmetry": "B3g", "kinetic_energy_and_motion": "Cu 90%"}, {"frequency_cm-1": 209, "symmetry": "B3g", "kinetic_energy_and_motion": "O 90%"}, {"frequency_cm-1": 218, "symmetry": "B1g", "kinetic_energy_and_motion": "Cu 94%"}, {"frequency_cm-1": 307, "symmetry": "Ag", "kinetic_energy_and_motion": "Cu 91%"}, {"frequency_cm-1": 513, "symmetry": "B1g", "kinetic_energy_and_motion": "O 94%; stretches Cu–O"}, {"frequency_cm-1": 551, "symmetry": "Ag", "kinetic_energy_and_motion": "O 91%; stretches Cu–O"}], "optical_modes_by_where_symmetry_allows_them": {"Raman": "2Ag + 2B1g + 2B3g", "infrared": "3B1u + 3B2u + 3B3u"}}, "structure": {"cell": {"a": 3.969, "b": 11.59, "c": 3.893}, "sites": [["Ba", "2a", 0, 0, 0], ["Cu", "4j", 0, 0.3357, 0.5], ["O", "2c", 0.5, 0, 0.5], ["O", "4j", 0, 0.1737, 0.5]], "relaxed_in": "r²SCAN", "starting_structure": "a calculated one, made by putting other elements into a structure from the Materials Project or the Crystallography Open Database and relaxing it with the learned potential PET-OMat"}, "ground_state": {"method": "r²SCAN", "program": "dft", "energy_above_hull_meV_per_atom": 11, "magnetic_order": "antiferromagnetic"}, "notes_on_the_results": {"notes": ["The lines' areas aren't calculated. The DFT code gives a magnet's only in a GGA, and in PBEsol without a U this one doesn't keep its moments.", "A separate calculation of its harmonic spectrum, by frozen waves, found no imaginary mode at its own wavevectors.", "The remaining notes are on the crystal's structure and ground state.", "Without a U, the gap in r²SCAN of a compound with moments on an open d shell can be several times too narrow."]}, "run_times": {"this_property": ["r²SCAN finite-difference Γ-point phonons with their ground state (12 atoms, 147 k-points, spin-polarised): 2.6 min on 16 vCPUs (Intel Xeon).", "PBEsol single point (12 atoms, 48 k-points, spin-polarised): 19 s on 4 vCPUs (Intel Xeon).", "Together these used 43 vCPU-minutes."]}}